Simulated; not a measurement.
{"material": "amorphous Ta₅₀N₂₈B₂₂", "nominal_atomic_percent": {"B": 22.0, "N": 28.0, "Ta": 50.0}, "how_its_cells_were_made": "The learned potential PET-MAD-S 1.6 cooled 6 melts of about 100 atoms (starting temperature 4400 to 4500 K) at 120 K/ps, with its pressure corrected to DFT's, to 45% of their starting temperature, and then to 300 K in a few ps. VASP, in r²SCAN at one k-point, without spin, then relaxed each glass's atoms and volume at 0 K. Springs keep nitrogen atoms from pairing while a cell is hot, so a real melt might lose that nitrogen as gas. So fast a quench leaves more disorder than a real glass has, and the composition may really crystallise or unmix.", "cell": "Number 1 of 6. One cell's values scatter about the glass's.", "atoms_in_the_cell": {"B": 22, "N": 28, "Ta": 50}, "structure": {"method": "A learned potential's quench, relaxed in r²SCAN by VASP.", "cubic_cell_side_angstrom": 10.706, "positions_angstrom": {"B": [[9.56, 1.19, 10.29], [6.28, 7.94, 9.45], [1.39, 0.84, 8.37], [2.18, 3.61, 8.96], [6.72, 7.28, 3.08], [0.53, 8.23, 2.17], [2.69, 1.19, 0.69], [0.52, 6.83, 3.35], [6.27, 1.61, 1.1], [6.13, 10.41, 1.34], [4.7, 7.86, 8.6], [2.87, 4.99, 9.93], [10.25, 9.78, 3.53], [3.22, 9.97, 2.97], [2.55, 0.53, 9.76], [6.02, 6.4, 1.63], [7.43, 4.45, 4.4], [10.01, 1.46, 5.82], [7.57, 0.76, 1.93], [7.49, 6.21, 4.24], [8.7, 3.43, 3.64], [0.68, 6.96, 5.22]], "N": [[10.19, 6.67, 6.08], [10.24, 3.97, 10.59], [3.52, 8.0, 0.55], [2.72, 9.49, 5.88], [7.62, 0.1, 8.02], [8.98, 9.22, 10.5], [3.59, 4.74, 0.59], [10.04, 9.58, 7.31], [1.76, 6.26, 7.77], [9.46, 6.7, 8.96], [4.7, 0.43, 7.25], [6.48, 5.98, 7.03], [8.99, 9.46, 4.24], [9.79, 4.3, 7.63], [8.94, 6.55, 1.06], [4.68, 8.1, 7.13], [7.71, 4.08, 0.28], [0.56, 2.82, 1.92], [4.27, 3.18, 6.48], [0.72, 10.04, 4.32], [1.65, 3.86, 5.57], [5.96, 2.12, 10.4], [4.99, 1.44, 4.13], [6.23, 9.74, 5.4], [3.44, 6.68, 3.07], [4.04, 5.81, 5.58], [7.07, 3.28, 7.56], [7.69, 8.2, 6.74]], "Ta": [[9.1, 7.7, 2.95], [2.08, 9.59, 0.96], [0.9, 10.54, 6.3], [2.45, 7.44, 9.37], [8.3, 10.2, 6.02], [6.98, 9.74, 3.4], [9.1, 2.63, 1.31], [2.52, 3.43, 1.94], [9.66, 5.46, 4.54], [5.86, 4.36, 6.17], [8.46, 5.99, 7.17], [2.88, 7.4, 6.38], [9.79, 10.27, 1.35], [7.83, 5.17, 2.24], [4.33, 10.38, 4.95], [8.49, 8.6, 8.64], [0.82, 2.16, 10.36], [2.2, 6.46, 1.39], [10.47, 7.55, 0.06], [3.29, 1.86, 7.7], [6.07, 1.73, 8.36], [1.33, 0.8, 2.9], [9.51, 0.93, 8.08], [4.34, 0.88, 2.19], [6.14, 7.5, 5.6], [5.2, 5.43, 3.61], [8.73, 3.37, 9.12], [6.54, 2.57, 3.36], [0.5, 5.14, 9.2], [0.6, 2.87, 7.19], [0.24, 7.72, 7.6], [5.99, 9.58, 7.66], [7.23, 8.3, 0.87], [7.51, 0.44, 10.21], [2.04, 8.52, 3.97], [4.72, 9.51, 10.39], [8.56, 3.14, 6.06], [4.79, 6.47, 10.46], [4.62, 8.24, 2.39], [3.08, 9.78, 7.97], [0.34, 3.03, 4.18], [0.31, 9.96, 9.48], [2.22, 5.47, 4.18], [3.45, 2.73, 4.53], [5.75, 3.97, 0.98], [2.83, 4.62, 6.99], [7.62, 5.96, 10.11], [8.92, 1.08, 3.79], [3.86, 2.72, 10.23], [10.68, 4.97, 1.78]]}}, "density": {"method": "The volume that VASP's r²SCAN gave after the learned potential's quench.", "known_error": "Against 31 measured amorphous metals it was 3% high on average, and its root-mean-square error in a change was 9%.", "g_per_cm3": 13.1}, "resistivity": {"method": "Calculated by the Kubo–Greenwood formula, in r²SCAN without spin, by our plane-wave PAW DFT code, at 500 eV on a shifted 3×3×3 mesh. The formula's delta function is broadened to a half-width of 0.1 eV at 1/e of its height. The conductivity is averaged over the axes. The structure is VASP's relaxed one, with no thermal motion, so the temperature enters only by the Fermi function. Spin–orbit coupling, localisation beyond the cell, and a real sample's impurities, voids and surfaces are left out.", "known_error": "It narrowly missed our bar on 93 measured amorphous metals with under 40% of Mn, Fe and Co. It was about 10% low on average, and the root-mean-square error of the logarithm was 26% (32% among films), against 53% for one constant. By a split made afterwards, the 71 that are based on transition metals give 21% against 28%, with 83% of clearly different pairs in the right order, where our bar is 85%. All ten that measure over 300 µΩ cm came out at 0.4 to 0.7 of that. Only one of the 93 held nitrogen, and none was a boride or phosphide of an early transition metal.", "cautions": ["Some of these results are doubtful; see the notes after them."], "at_300_k_microohm_cm": 260.0, "at_other_broadenings_microohm_cm": {"0.05 eV": 316.0, "0.2 eV": 245.0, "0.4 eV": 235.0}, "notes_on_the_results": {"cautions": ["In this cell, the program found no broadening at which the conductivity is level at 300 K.", "Halving or doubling the broadening changes it by over a fifth, so it isn't converged.", "The ten checked alloys that were calculated at over 200 µΩ cm came out at 0.5 to 1.4 of their measured values, and mostly too low."]}}, "density_of_states": {"method": "Our sums over the same levels, in r²SCAN without spin, by our plane-wave PAW DFT code, each broadened by exp(−x²/s²) with s = 0.15 eV, and counting both spins.", "known_error": "It wasn't checked against measurements. A measured Sommerfeld coefficient is larger than the bare one, by the electrons' coupling to vibrations and spins.", "at_the_fermi_level_per_ev_and_atom": 0.31}, "run_times": ["r²SCAN ground state and Kubo–Greenwood sums in our DFT code (100 atoms): 147 s on 16 vCPUs (AMD EPYC)."]}